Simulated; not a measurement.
{"formula": "Li2CdSnBr6", "space_group": "R3", "property": "spin–orbit splittings at the band edges", "method": {"name": "r²SCAN with spin–orbit coupling", "program": "dft", "known_error": "In our tests on 11 semiconductors with no atom heavier than tellurium, r²SCAN's split-off energies were typically 5% under the measured ones (in Carrier and Wei, arXiv:cond-mat/0403409), while its gaps are usually too narrow, and its spin splittings have had only one test against measurement (Sakano et al., arXiv:1205.3005)."}, "notes": ["The bands, and so the gap, were made self-consistent with spin–orbit coupling, with no atom moved.", "Coordinates of k are in the reciprocal axes of the conventional cell.", "The remaining notes are on the crystal's structure and ground state.", "The gap of a halide in r²SCAN+rVV10 is typically 25 to 35% too narrow, by our tests."], "values": {"r²SCAN_gap_without_the_coupling_eV": 2.86, "r²SCAN_gap_with_the_coupling_eV": 2.81, "valence_top_at": "near k = (0.31, −0.25, 1.18)", "conduction_bottom_at": "near k = (0.48, 0.01, 0.47)", "valence_spin_splitting_meV": 37, "conduction_spin_splitting_meV": 7, "conduction_spin_splitting_coefficient_α_eV_Å": 0.17}, "structure": {"cell": {"a": 6.984, "c": 19.13}, "sites": [["Li", "3a", 0, 0, 0], ["Li", "3a", 0, 0, 0.5014], ["Cd", "3a", 0, 0, 0.192], ["Sn", "3a", 0, 0, 0.6947], ["Br", "9b", 0.0028, 0.35, 0.2583], ["Br", "9b", 0.01, 0.628, 0.7621]], "relaxed_in": "r²SCAN+rVV10", "starting_structure": "a calculated one from the Alexandria database"}, "ground_state": {"method": "r²SCAN+rVV10", "program": "dft", "energy_above_hull_meV_per_atom": 40, "magnetic_order": "none"}, "notes_on_the_results": {"notes": ["Without the coupling, neither edge is a threefold level that lies clear of the other bands, so no split-off energy is given.", "Spins at the valence edge: the band's two branches lie 37 meV apart. The edge is a valley away from the k-points at which time reversal makes them meet, so it has no linear coefficient. Of such points the band comes nearest to the edge at the zone-boundary point k = (0, 0.5, 1), 60 meV lower, near which its branches part by 2αk, with α of 0.20 eV Å roughly along [2 3 1], 0.09 roughly along [2 2 −1], and next to nothing at right angles to both.", "Spins at the conduction edge: the band's two branches lie 7.0 meV apart. The edge lies 0.022 Å⁻¹ from the zone-boundary point k = (0.5, 0, 0.5), where time reversal makes them meet, and 1.7 meV lower than the band there. Near that point they part by 2αk, with a linear coefficient α of 0.17 eV Å roughly along [3 0 1], 0.06 roughly along [2 3 −1], and next to nothing at right angles to both. The spins mix Rashba's pattern with Dresselhaus's. Their component along any one axis makes up at most 88% of their squared length, with each direction of k weighted by its splitting squared. The points that are equivalent to it, or nearly, have other axes, and over them all the share is 44%. Rashba's pattern makes up 34% of the spins' squared length, with the same weights."]}, "run_times": {"this_property": ["r²SCAN single point, 2 runs (10 atoms): 7 s (50 k-points) and 21 s (162 k-points) on 4 vCPUs (Intel Xeon).", "r²SCAN single point with band energies, 3 runs (10 atoms, 50 k-points): from 10 s (bands at 15 k-points) to 24 s (bands at 41 k-points) on 4 vCPUs (Intel Xeon), summing to 46 s.", "r²SCAN+SOC single point with band energies (10 atoms, 50 k-points, with a search for the band edges over many further k-points): 26 s on 16 vCPUs (Intel Xeon).", "Together these used 12 vCPU-minutes."]}}